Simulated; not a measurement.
{"formula": "Zn4BeS5", "space_group": "I-4m2", "property": "orbital make-up of the electronic states", "method": {"name": "r²SCAN, with Löwdin's projections of the states", "program": "our DFT code", "known_error": "In our tests on 61 crystals, our DFT code and VASP agreed within 0.05 eV on a centre and 1 point on a share nine times in ten, but another choice of orbitals often changes a share by 10 to 60% of itself, and typically moves a centre by 0.1 eV, or by 0.3 for an early metal's d and 0.7 for a metal's p."}, "notes": ["Our DFT code projects the states on free atoms' orbitals, made orthogonal by Löwdin's method, and our own script averages over energy, so counts and shares are approximate.", "A shell's centre is the mean energy of the middle 80% of its filled states, over all its element's atoms, and its marks are the means around their 10% and 90% points. Its count includes its share of the bonds, so a formally empty shell has one too.", "In our tests against measurement (in arXiv:1505.05245 and arXiv:2007.11150), r²SCAN put the d states of Zn and Cd 1.6 to 3.2 eV too high.", "Energies are from the valence-band top, and states are counted down to −17 eV. A shell may have gaps between its marks, so its centre is a mean and needn't be a level. Weight in a distant band can pull a mark far out, and the centre too.", "The shares of the highest filled and the lowest empty state are means over any states that are degenerate with them. Those within 0.3 eV can differ, since a flatter band nearby can outweigh that state.", "The remaining notes are on the crystal's structure and ground state.", "The gap in r²SCAN is typically 20 to 30% too narrow, by our tests."], "caution": "Some of these results are doubtful; see the notes after them.", "values": {"filled_shells": {"Zn 3d": {"electrons_per_atom": 10.0, "centre_eV": -6.17, "lower_mark_eV": -6.5, "upper_mark_eV": -5.2}, "S 3p": {"electrons_per_atom": 5.1, "centre_eV": -2.71, "lower_mark_eV": -5.8, "upper_mark_eV": -0.9}}, "shares_within_0.3_eV_of_the_valence_band_top_percent": {"S 3p": 89, "Zn 3d": 9, "the rest": 3}, "shares_within_0.3_eV_of_the_conduction_band_bottom_percent": {"S 3p": 7, "the rest": 93}, "shares_of_the_highest_filled_state_percent": {"S 3p": 89, "Zn 3d": 9, "the rest": 2}, "shares_of_the_lowest_empty_state_percent": {"S 3p": 3, "the rest": 97}}, "structure": {"cell": {"a": 3.726, "c": 26.625}, "sites": [["Zn", "4e", 0, 0, 0.1981], ["Zn", "4e", 0, 0, 0.4057], ["Be", "2a", 0, 0, 0], ["S", "2c", 0, 0.5, 0.25], ["S", "4f", 0, 0.5, 0.042], ["S", "4f", 0, 0.5, 0.6462]], "relaxed_in": "r²SCAN", "starting_structure": "a calculated one, made by putting other elements into a structure from the Materials Project or the Crystallography Open Database and relaxing it with the learned potential PET-OMat"}, "ground_state": {"method": "r²SCAN", "program": "our DFT code", "energy_above_hull_meV_per_atom": 22, "magnetic_order": "none"}, "notes_on_the_results": {"notes": ["The rest of the states lies in shells that aren't named, such as most elements' outer s, or in no orbital, as between the atoms. At the conduction-band bottom it is so large that the named shells are a poor description. Most metals' empty p shells aren't projected on, so their neighbours' counts and shares take in part of that weight."]}, "run_times": {"this_property": ["Our DFT code, r²SCAN single point with density of states (10 atoms, 7×7×7 k-mesh, 15×15×15 k-mesh for the density of states): 20 s on 16 vCPUs (AMD EPYC)."]}}